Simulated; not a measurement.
{"formula": "Rb2ZnSnBr6", "space_group": "R-3", "property": "refractive index and optical absorption", "method": {"name": "r²SCAN+rVV10 by independent particles, moved to HSE06's gap, without excitons, local fields, phonons or spin–orbit coupling", "program": "dft", "known_error": "In our tests on 54 crystals with direct gaps over 1.2 eV, it missed the refractive index measured below the gap by 3% on average, while Abbe numbers were about a quarter too high, and absorption near the edge was often only half the measured."}, "notes": ["The onsets share the error of HSE06's gap. In our tests on 31 oxides and halides of Zn, Cd, Ga, In, Ge, Sn or Sb, HSE06's gap was nearly always narrower than the measured one, by 0.55 eV on average.", "Coordinates of k are in the reciprocal axes of the conventional cell.", "The remaining notes are on the crystal's structure and ground state.", "The gap of a halide in r²SCAN+rVV10 is typically 25 to 35% too narrow, by our tests."], "caution": "Some of these results are doubtful; see the notes after them.", "values": {"refractive_index_at_long_wavelengths": 2.09, "electronic_permittivity": 4.38, "refractive_index_at_589_nm": 2.27, "refractive_index_at_589_nm_by_polarisation": {"across c": 2.29, "along c": 2.24}, "birefringence_at_long_wavelengths": 0.034, "birefringence_at_589_nm": 0.049, "abbe_number": null, "onset_of_direct_absorption_at_1_per_μm_eV": 2.84, "onset_above_band_gap_eV": 0.73, "onset_of_direct_absorption_at_10_per_μm_eV": 2.86, "direct_absorption_at_589_nm_per_μm": 0, "efficiency_of_an_ideal_solar_cell_0.5_μm_thick_by_direct_absorption_percent": 4.6}, "structure": {"cell": {"a": 7.789, "c": 18.449}, "sites": [["Rb", "6c", 0, 0, 0.248], ["Zn", "3a", 0, 0, 0], ["Sn", "3b", 0, 0, 0.5], ["Br", "18f", 0.0216, 0.4532, 0.747]], "relaxed_in": "r²SCAN+rVV10", "starting_structure": "a calculated one from the Alexandria database"}, "ground_state": {"method": "r²SCAN+rVV10", "program": "dft", "energy_above_hull_meV_per_atom": 61, "magnetic_order": "none"}, "notes_on_the_results": {"notes": ["Every transition is moved up by 0.48 eV, which makes the least direct gap 2.84 eV, as in HSE06. The band gap in HSE06 is 2.11 eV, and without phonons nothing is absorbed between the two.", "The transition across r²SCAN+rVV10's least direct gap, at the zone-boundary point k = (0.5, 0, 0.5), is allowed: its Kane energy 2|p|²/m is 2.51 eV, as a mean over polarisations (3.3 across c and 0.90 along c).", "Up to 10 eV, the mean ε₂, smoothed by 0.1 eV, has peaks of 4.7 at 3.1 eV, 5.1 at 4.5 eV, 4.3 at 5.8 eV and 5.6 at 8.9 eV.", "The mean index rises by 0.2311 from 656 to 486 nm, for an Abbe number of 5.5, which doesn't count, since with phonons the crystal would absorb some of that light across its indirect gap.", "Sunlight (AM1.5G) offers 12.2 mA/cm² above the band gap of 2.11 eV, of which a film 500 nm thick on a mirror, with no reflection at its front, absorbs 2.8 by direct transitions. With only the radiative loss of a perfect absorber with that gap, a film's efficiency would be 4.6%. With so indirect a gap a real film also absorbs with a phonon's help, as silicon does, and could be far more efficient.", "The remaining notes are on the crystal's structure and ground state.", "The crystal's relaxation began in space group R3 with 10 atoms in the primitive cell, and ended within 0.03 Å of the higher symmetry of space group R-3."]}, "run_times": {"this_property": ["HSE06 single point with band energies, 2 runs (10 atoms, 3×3×3 k-mesh): 7 s (bands at 1 k-point) and 8 s (bands at 3 k-points) on 16 vCPUs (AMD EPYC).", "r²SCAN+rVV10 single point with independent-particle optics (10 atoms, 4×4×4 k-mesh, 100 bands, k·p interpolation between the k-points): 66 s on 4 vCPUs (Intel Xeon).", "r²SCAN+rVV10 single point with independent-particle optics (10 atoms, 4×4×4 k-mesh, 1 k-point for the optics, 20 empty bands): 75 s on 4 vCPUs (Intel Xeon).", "Together these used 13 vCPU-minutes."]}}